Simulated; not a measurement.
{"material": "amorphous BaMgO₂ on GaN", "family": "amorphous insulators on GaN and silicon carbide", "design": {"channel": "GaN", "host": "Mg", "guest": "Ba", "share": 0.5, "nitrogen": 0}, "what": "one periodic stack of amorphous BaMgO₂ and GaN(0001), with two interfaces", "formula": "Ba28Ga120Mg28H18N120O65", "method": "Quenched from the melt with the learned potential PET-MAD, and partly relaxed in r²SCAN with the channel's inner planes held. The barriers use this stack's line-up, HSE06 edges for the channel, and dielectric-dependent PBE0 edges for the vibrating glass. The channel is two mirrored halves, whose backs are capped with hydrogen and face each other across a gap.", "check_against_measurements": {"summary": "Barriers for holes were compared with 18 photoemission values from three groups, mostly of simple oxides on GaN. A change of insulator within one group's values was 0.63 eV off, against 1.03 eV for predicting no change, but among the metal oxides alone it was hardly better than predicting no change. Barriers for electrons failed the same check (1.6 eV off, no better than no change), and oxynitrides, the interface's own dipole and the other properties are unchecked.", "properties": {"barrier for holes": {"bar": "missed, with an error in a change of 0.63 eV, where 0.5 was allowed and predicting no change gives 1.03", "least_change_taken_as_resolved": "0.65 eV"}}, "failed": {"barrier for electrons": "an error in a change of 1.63 eV, against a bar of 0.50 and 1.60 for predicting no change"}}, "known_limit": "Against 12 measured cases on GaN and SiC, ten of this method's conduction edges were within about 0.8 eV, as often high as low. MgO's was about 3 eV too low, and that of an oxide of Al and Ti 1.5 eV too high. So a change in the barrier for electrons between insulators was no better than predicting none.", "caveats": ["By our own rule, a cell is partly crystallised if its cations' strongest Bragg peak is over half a perfect crystal's. Glassy ones have 0.15 to 0.4 of it, and some lie between.", "The hybrid's gaps of these glasses can miss those of real films by about 2 eV either way. Silica's is 9.9 eV against a measured 8.9 (Afanas'ev and Stesmans, 2000), and MgO's barriers on GaN are 2.3 eV for holes and 0.1 for electrons, against a measured 1.2 and 2.8 (Supardan and colleagues, 2019)."], "against_photoemission": "This very pair wasn't compared. In the check's MgO on GaN, the insulator's conduction edge over the channel's valence edge is 2.91 eV below one group's measured value, and the barrier for holes is 1.12 eV above one group's measured value. This design may miss by another amount.", "quench_ps": 13.8, "partly_crystallised": false, "strongest_bragg_peak_of_the_cations": 0.187, "barriers_ev": {"electrons": 0.971, "holes": 0.565}, "r2scan_gap_at_one_k_point_ev": 1.992, "largest_force_left_ev_angstrom": 0.223, "structure_from_learned_potential": {"lattice_angstrom": [[9.567, 5.524, 0.0], [-9.567, 5.524, 0.0], [0.0, 0.0, 52.805]], "sites_fractional": [["Ga", 0.9996, 0.5061, 0.5333], ["Ga", 0.1691, 0.8394, 0.5333], ["Ga", 0.9942, 0.9984, 0.5327], ["Ga", 0.1658, 0.3376, 0.5326], ["Ga", 0.3284, 0.6664, 0.531], ["Ga", 0.3354, 0.168, 0.5229], ["Ga", 0.4975, 0.505, 0.5291], ["Ga", 0.6743, 0.8367, 0.5318], ["Ga", 0.5041, 0.9983, 0.5356], ["Ga", 0.6559, 0.3286, 0.5332], ["Ga", 0.8301, 0.6658, 0.5208], ["Ga", 0.8334, 0.1698, 0.5347], ["N", 0.1638, 0.672, 0.5195], ["N", 0.3393, 0.0014, 0.5197], ["N", 0.1652, 0.1669, 0.5201], ["N", 0.3282, 0.4999, 0.5182], ["N", 0.5019, 0.8337, 0.5201], ["N", 0.4994, 0.3378, 0.5175], ["N", 0.6654, 0.6694, 0.517], ["N", 0.8353, 0.0067, 0.5194], ["N", 0.6651, 0.1668, 0.5211], ["N", 0.8261, 0.4948, 0.5196], ["N", 0.9997, 0.8351, 0.5188], ["N", 0.9987, 0.3369, 0.5204], ["Ga", 0.1661, 0.6668, 0.4827], ["Ga", 0.3351, 0.9971, 0.4819], ["Ga", 0.164, 0.1673, 0.4818], ["Ga", 0.3315, 0.4999, 0.4819], ["Ga", 0.5003, 0.8337, 0.4831], ["Ga", 0.5027, 0.336, 0.4808], ["Ga", 0.6639, 0.6678, 0.4803], ["Ga", 0.8331, 0.0015, 0.4828], ["Ga", 0.6664, 0.1653, 0.4837], ["Ga", 0.8329, 0.4955, 0.4816], ["Ga", 0.0038, 0.8372, 0.4814], ["Ga", 0.9991, 0.333, 0.4833], ["N", 0.0, 0.5, 0.47], ["N", 0.1667, 0.8333, 0.47], ["N", 0.0, 0.0, 0.47], ["N", 0.1667, 0.3333, 0.47], ["N", 0.3333, 0.6667, 0.47], ["N", 0.3333, 0.1667, 0.47], ["N", 0.5, 0.5, 0.47], ["N", 0.6667, 0.8333, 0.47], ["N", 0.5, 0.0, 0.47], ["N", 0.6667, 0.3333, 0.47], ["N", 0.8333, 0.6667, 0.47], ["N", 0.8333, 0.1667, 0.47], ["Ga", 0.0, 0.5, 0.433], ["Ga", 0.1667, 0.8333, 0.433], ["Ga", 0.0, 0.0, 0.433], ["Ga", 0.1667, 0.3333, 0.433], ["Ga", 0.3333, 0.6667, 0.433], ["Ga", 0.3333, 0.1667, 0.433], ["Ga", 0.5, 0.5, 0.433], ["Ga", 0.6667, 0.8333, 0.433], ["Ga", 0.5, 0.0, 0.433], ["Ga", 0.6667, 0.3333, 0.433], ["Ga", 0.8333, 0.6667, 0.433], ["Ga", 0.8333, 0.1667, 0.433], ["N", 0.1667, 0.6667, 0.4209], ["N", 0.3333, 1.0, 0.4209], ["N", 0.1667, 0.1667, 0.4209], ["N", 0.3333, 0.5, 0.4209], ["N", 0.5, 0.8333, 0.4209], ["N", 0.5, 0.3333, 0.4209], ["N", 0.6667, 0.6667, 0.4209], ["N", 0.8333, 1.0, 0.4209], ["N", 0.6667, 0.1667, 0.4209], ["N", 0.8333, 0.5, 0.4209], ["N", 0.0, 0.8333, 0.4209], ["N", 1.0, 0.3333, 0.4209], ["Ga", 0.1667, 0.6667, 0.3838], ["Ga", 0.3333, 1.0, 0.3838], ["Ga", 0.1667, 0.1667, 0.3838], ["Ga", 0.3333, 0.5, 0.3838], ["Ga", 0.5, 0.8333, 0.3838], ["Ga", 0.5, 0.3333, 0.3838], ["Ga", 0.6667, 0.6667, 0.3838], ["Ga", 0.8333, 1.0, 0.3838], ["Ga", 0.6667, 0.1667, 0.3838], ["Ga", 0.8333, 0.5, 0.3838], ["Ga", 0.0, 0.8333, 0.3838], ["Ga", 1.0, 0.3333, 0.3838], ["N", 0.0, 0.5, 0.3717], ["N", 0.1667, 0.8333, 0.3717], ["N", 0.0, 0.0, 0.3717], ["N", 0.1667, 0.3333, 0.3717], ["N", 0.3333, 0.6667, 0.3717], ["N", 0.3333, 0.1667, 0.3717], ["N", 0.5, 0.5, 0.3717], ["N", 0.6667, 0.8333, 0.3717], ["N", 0.5, 0.0, 0.3717], ["N", 0.6667, 0.3333, 0.3717], ["N", 0.8333, 0.6667, 0.3717], ["N", 0.8333, 0.1667, 0.3717], ["Ga", 0.0, 0.5, 0.3346], ["Ga", 0.1667, 0.8333, 0.3346], ["Ga", 0.0, 0.0, 0.3346], ["Ga", 0.1667, 0.3333, 0.3346], ["Ga", 0.3333, 0.6667, 0.3346], ["Ga", 0.3333, 0.1667, 0.3346], ["Ga", 0.5, 0.5, 0.3346], ["Ga", 0.6667, 0.8333, 0.3346], ["Ga", 0.5, 0.0, 0.3346], ["Ga", 0.6667, 0.3333, 0.3346], ["Ga", 0.8333, 0.6667, 0.3346], ["Ga", 0.8333, 0.1667, 0.3346], ["N", 0.1667, 0.6667, 0.3225], ["N", 0.3333, 1.0, 0.3225], ["N", 0.1667, 0.1667, 0.3225], ["N", 0.3333, 0.5, 0.3225], ["N", 0.5, 0.8333, 0.3225], ["N", 0.5, 0.3333, 0.3225], ["N", 0.6667, 0.6667, 0.3225], ["N", 0.8333, 1.0, 0.3225], ["N", 0.6667, 0.1667, 0.3225], ["N", 0.8333, 0.5, 0.3225], ["N", 0.0, 0.8333, 0.3225], ["N", 1.0, 0.3333, 0.3225], ["H", 0.3333, 1.0, 0.3032], ["H", 0.1667, 0.1667, 0.3032], ["H", 0.3333, 0.5, 0.3032], ["H", 0.5, 0.8333, 0.3032], ["H", 0.6667, 0.6667, 0.3032], ["H", 0.6667, 0.1667, 0.3032], ["H", 0.8333, 0.5, 0.3032], ["H", 0.0, 0.8333, 0.3032], ["H", 1.0, 0.3333, 0.3032], ["Ga", 0.0001, 0.5042, 0.9998], ["Ga", 0.163, 0.8314, 0.0005], ["Ga", 0.9983, 0.0008, 0.999], ["Ga", 0.1666, 0.3313, 0.0002], ["Ga", 0.3339, 0.6685, 0.0002], ["Ga", 0.3274, 0.158, 0.9989], ["Ga", 0.4955, 0.5003, 0.9996], ["Ga", 0.6667, 0.8378, 0.0103], ["Ga", 0.5022, 0.003, 0.9979], ["Ga", 0.6631, 0.3331, 0.9996], ["Ga", 0.8335, 0.6688, 0.9999], ["Ga", 0.8352, 0.1743, 0.996], ["N", 0.1667, 0.6672, 0.0126], ["N", 0.3336, 0.9967, 0.012], ["N", 0.1651, 0.1641, 0.0121], ["N", 0.332, 0.5007, 0.0126], ["N", 0.4986, 0.8368, 0.013], ["N", 0.4945, 0.3316, 0.0114], ["N", 0.6648, 0.6669, 0.0124], ["N", 0.8339, 0.0079, 0.0119], ["N", 0.6684, 0.1685, 0.011], ["N", 0.8308, 0.5007, 0.012], ["N", 0.9975, 0.8342, 0.0126], ["N", 0.9995, 0.3352, 0.0114], ["Ga", 0.1661, 0.6665, 0.0492], ["Ga", 0.3336, 0.9999, 0.0487], ["Ga", 0.1674, 0.1666, 0.0489], ["Ga", 0.333, 0.4998, 0.0491], ["Ga", 0.4961, 0.834, 0.0502], ["Ga", 0.499, 0.3323, 0.0486], ["Ga", 0.6665, 0.6632, 0.0501], ["Ga", 0.8379, 0.0057, 0.0497], ["Ga", 0.6674, 0.1667, 0.0482], ["Ga", 0.8332, 0.4995, 0.0489], ["Ga", 0.0001, 0.8337, 0.0491], ["Ga", 0.9998, 0.3336, 0.0484], ["N", 0.0, 0.5, 0.0613], ["N", 0.1667, 0.8333, 0.0613], ["N", 0.0, 0.0, 0.0613], ["N", 0.1667, 0.3333, 0.0613], ["N", 0.3333, 0.6667, 0.0613], ["N", 0.3333, 0.1667, 0.0613], ["N", 0.5, 0.5, 0.0613], ["N", 0.6667, 0.8333, 0.0613], ["N", 0.5, 0.0, 0.0613], ["N", 0.6667, 0.3333, 0.0613], ["N", 0.8333, 0.6667, 0.0613], ["N", 0.8333, 0.1667, 0.0613], ["Ga", 0.0, 0.5, 0.0984], ["Ga", 0.1667, 0.8333, 0.0984], ["Ga", 0.0, 0.0, 0.0984], ["Ga", 0.1667, 0.3333, 0.0984], ["Ga", 0.3333, 0.6667, 0.0984], ["Ga", 0.3333, 0.1667, 0.0984], ["Ga", 0.5, 0.5, 0.0984], ["Ga", 0.6667, 0.8333, 0.0984], ["Ga", 0.5, 0.0, 0.0984], ["Ga", 0.6667, 0.3333, 0.0984], ["Ga", 0.8333, 0.6667, 0.0984], ["Ga", 0.8333, 0.1667, 0.0984], ["N", 0.1667, 0.6667, 0.1105], ["N", 0.3333, 1.0, 0.1105], ["N", 0.1667, 0.1667, 0.1105], ["N", 0.3333, 0.5, 0.1105], ["N", 0.5, 0.8333, 0.1105], ["N", 0.5, 0.3333, 0.1105], ["N", 0.6667, 0.6667, 0.1105], ["N", 0.8333, 1.0, 0.1105], ["N", 0.6667, 0.1667, 0.1105], ["N", 0.8333, 0.5, 0.1105], ["N", 0.0, 0.8333, 0.1105], ["N", 1.0, 0.3333, 0.1105], ["Ga", 0.1667, 0.6667, 0.1476], ["Ga", 0.3333, 1.0, 0.1476], ["Ga", 0.1667, 0.1667, 0.1476], ["Ga", 0.3333, 0.5, 0.1476], ["Ga", 0.5, 0.8333, 0.1476], ["Ga", 0.5, 0.3333, 0.1476], ["Ga", 0.6667, 0.6667, 0.1476], ["Ga", 0.8333, 1.0, 0.1476], ["Ga", 0.6667, 0.1667, 0.1476], ["Ga", 0.8333, 0.5, 0.1476], ["Ga", 0.0, 0.8333, 0.1476], ["Ga", 1.0, 0.3333, 0.1476], ["N", 0.0, 0.5, 0.1597], ["N", 0.1667, 0.8333, 0.1597], ["N", 0.0, 0.0, 0.1597], ["N", 0.1667, 0.3333, 0.1597], ["N", 0.3333, 0.6667, 0.1597], ["N", 0.3333, 0.1667, 0.1597], ["N", 0.5, 0.5, 0.1597], ["N", 0.6667, 0.8333, 0.1597], ["N", 0.5, 0.0, 0.1597], ["N", 0.6667, 0.3333, 0.1597], ["N", 0.8333, 0.6667, 0.1597], ["N", 0.8333, 0.1667, 0.1597], ["Ga", 0.0, 0.5, 0.1967], ["Ga", 0.1667, 0.8333, 0.1967], ["Ga", 0.0, 0.0, 0.1967], ["Ga", 0.1667, 0.3333, 0.1967], ["Ga", 0.3333, 0.6667, 0.1967], ["Ga", 0.3333, 0.1667, 0.1967], ["Ga", 0.5, 0.5, 0.1967], ["Ga", 0.6667, 0.8333, 0.1967], ["Ga", 0.5, 0.0, 0.1967], ["Ga", 0.6667, 0.3333, 0.1967], ["Ga", 0.8333, 0.6667, 0.1967], ["Ga", 0.8333, 0.1667, 0.1967], ["N", 0.1667, 0.6667, 0.2089], ["N", 0.3333, 1.0, 0.2089], ["N", 0.1667, 0.1667, 0.2089], ["N", 0.3333, 0.5, 0.2089], ["N", 0.5, 0.8333, 0.2089], ["N", 0.5, 0.3333, 0.2089], ["N", 0.6667, 0.6667, 0.2089], ["N", 0.8333, 1.0, 0.2089], ["N", 0.6667, 0.1667, 0.2089], ["N", 0.8333, 0.5, 0.2089], ["N", 0.0, 0.8333, 0.2089], ["N", 1.0, 0.3333, 0.2089], ["H", 0.3333, 1.0, 0.2282], ["H", 0.1667, 0.1667, 0.2282], ["H", 0.3333, 0.5, 0.2282], ["H", 0.5, 0.8333, 0.2282], ["H", 0.6667, 0.6667, 0.2282], ["H", 0.6667, 0.1667, 0.2282], ["H", 0.8333, 0.5, 0.2282], ["H", 0.0, 0.8333, 0.2282], ["H", 1.0, 0.3333, 0.2282], ["Mg", 0.576, 0.6168, 0.6181], ["Ba", 0.8774, 0.7975, 0.73], ["Ba", 0.4947, 0.1433, 0.7365], ["O", 0.9764, 0.9857, 0.9653], ["O", 0.1712, 0.3326, 0.9656], ["Ba", 0.2746, 0.8051, 0.6008], ["Mg", 0.469, 0.7682, 0.7807], ["O", 0.4171, 0.3033, 0.9185], ["Ba", 0.8989, 0.6947, 0.58], ["O", 0.1808, 0.5028, 0.9266], ["O", 0.7058, 0.732, 0.6439], ["O", 0.9885, 0.8556, 0.7997], ["O", 0.8503, 0.9556, 0.7619], ["O", 0.9353, 0.592, 0.7505], ["Mg", 0.4928, 0.4888, 0.7676], ["Mg", 0.3224, 0.505, 0.951], ["O", 0.4716, 0.7128, 0.6099], ["O", 0.3281, 0.6599, 0.5655], ["O", 0.5076, 0.9736, 0.5703], ["O", 0.1842, 0.2615, 0.729], ["O", 0.3297, 0.1401, 0.964], ["Mg", 0.8036, 0.8116, 0.6753], ["O", 0.9608, 0.8744, 0.9152], ["O", 0.4975, 0.9297, 0.7606], ["O", 0.8424, 0.186, 0.5694], ["O", 0.0975, 0.4685, 0.7264], ["O", 0.4463, 0.0669, 0.6396], ["O", 0.4914, 0.5067, 0.9645], ["O", 0.2653, 0.8256, 0.9204], ["Mg", 0.4969, 0.1069, 0.6776], ["O", 0.3466, 0.7399, 0.8101], ["Ba", 0.2154, 0.1326, 0.5856], ["Ba", 0.6667, 0.1853, 0.9315], ["Mg", 0.0303, 0.3708, 0.9507], ["Mg", 0.5533, 0.4254, 0.5859], ["O", 0.6369, 0.8189, 0.8039], ["Ba", 0.6769, 0.7909, 0.9509], ["Ba", 0.5432, 0.8555, 0.6528], ["O", 0.3724, 0.3622, 0.7949], ["Ba", 0.4148, 0.7222, 0.7167], ["O", 0.8649, 0.675, 0.6801], ["Ba", 0.3641, 0.9415, 0.8359], ["O", 0.5969, 0.3062, 0.5662], ["O", 0.9952, 0.9933, 0.5668], ["Mg", 0.8818, 0.2831, 0.6486], ["Ba", 0.1516, 0.1503, 0.9304], ["O", 0.0195, 0.2929, 0.6743], ["Ba", 0.5418, 0.4592, 0.6972], ["O", 0.3475, 0.6767, 0.966], ["O", 0.6707, 0.8026, 0.7006], ["O", 0.401, 0.4183, 0.6093], ["Ba", 0.3683, 0.6974, 0.8926], ["Mg", 0.507, 0.7595, 0.8323], ["O", 0.4499, 0.5772, 0.8475], ["Ba", 0.8453, 0.9958, 0.6013], ["Ba", 0.767, 0.8657, 0.8767], ["Ba", 0.5958, 0.5036, 0.8251], ["O", 0.1927, 0.6691, 0.6454], ["Ba", 0.8944, 0.4718, 0.6974], ["Mg", 0.1889, 0.672, 0.9472], ["Ba", 0.13, 0.8552, 0.6619], ["Mg", 0.7921, 0.8043, 0.7885], ["O", 0.1512, 0.822, 0.9656], ["O", 0.0005, 0.5187, 0.9645], ["O", 0.8373, 0.4363, 0.6492], ["O", 0.4911, 0.9472, 0.6939], ["Ba", 0.0189, 0.708, 0.8935], ["Ba", 0.7615, 0.0688, 0.7064], ["Ba", 0.1149, 0.119, 0.7732], ["O", 0.1702, 0.875, 0.5666], ["O", 0.9862, 0.5154, 0.5674], ["Ba", 0.6607, 0.1985, 0.6003], ["O", 0.508, 0.0031, 0.9634], ["Mg", 0.2033, 0.4207, 0.7507], ["O", 0.3457, 0.1484, 0.6904], ["Mg", 0.825, 0.5082, 0.951], ["O", 0.8105, 0.6969, 0.8538], ["Mg", 0.9905, 0.1126, 0.6592], ["O", 0.1049, 0.1034, 0.6307], ["O", 0.7535, 0.2991, 0.7596], ["O", 0.6927, 0.5333, 0.6098], ["O", 0.5944, 0.719, 0.909], ["O", 0.0565, 0.349, 0.7772], ["O", 0.5665, 0.4204, 0.7407], ["Mg", 0.9763, 0.7841, 0.8331], ["Mg", 0.1738, 0.0987, 0.7109], ["Mg", 0.5165, 0.7991, 0.5763], ["O", 0.9906, 0.7153, 0.6224], ["Mg", 0.3449, 0.5062, 0.5809], ["O", 0.9962, 0.3724, 0.6172], ["Ba", 0.1431, 0.7858, 0.7705], ["O", 0.1509, 0.9688, 0.7396], ["O", 0.7937, 0.4659, 0.9154], ["Ba", 0.237, 0.4679, 0.8136], ["Mg", 0.0064, 0.5485, 0.6296], ["O", 0.8281, 0.6732, 0.9649], ["O", 0.6921, 0.5984, 0.7813], ["Mg", 0.9926, 0.8358, 0.9506], ["O", 0.6628, 0.2465, 0.6964], ["Ba", 0.24, 0.4758, 0.6426], ["Ba", 0.5985, 0.4928, 0.8954], ["Mg", 0.4774, 0.3293, 0.9531], ["Mg", 0.0078, 0.3615, 0.5808], ["O", 0.656, 0.3464, 0.9648], ["Ba", 0.3541, 0.2323, 0.6454], ["O", 0.5286, 0.8891, 0.8591], ["O", 0.1345, 0.8061, 0.851], ["Mg", 0.9588, 0.421, 0.7552], ["O", 0.9896, 0.9918, 0.6872], ["O", 0.3856, 0.5871, 0.7611], ["O", 0.6933, 0.8299, 0.5658], ["O", 0.503, 0.5208, 0.5627], ["O", 0.8528, 0.2006, 0.9612], ["O", 0.3396, 0.4926, 0.6864], ["Ba", 0.7442, 0.0841, 0.7823], ["Mg", 0.8044, 0.605, 0.6419], ["Mg", 0.1551, 0.3706, 0.7019], ["Mg", 0.3267, 0.9604, 0.9496], ["Mg", 0.7379, 0.4736, 0.7602], ["O", 0.7969, 0.0763, 0.6478], ["O", 0.1699, 0.3429, 0.5678]]}, "structure_after_r2scan": {"lattice_angstrom": [[9.567, 5.524, 0.0], [-9.567, 5.524, 0.0], [0.0, 0.0, 52.805]], "sites_fractional": [["Ga", 0.0018, 0.5034, 0.5337], ["Ga", 0.1719, 0.8364, 0.534], ["Ga", 0.9979, 0.9975, 0.5328], ["Ga", 0.1704, 0.3364, 0.5328], ["Ga", 0.3317, 0.6646, 0.5318], ["Ga", 0.3396, 0.1677, 0.5239], ["Ga", 0.5014, 0.5043, 0.5291], ["Ga", 0.6776, 0.8363, 0.5317], ["Ga", 0.5079, 0.9957, 0.5366], ["Ga", 0.6551, 0.3219, 0.5326], ["Ga", 0.8321, 0.6648, 0.5224], ["Ga", 0.8357, 0.1685, 0.5335], ["N", 0.1664, 0.6694, 0.5199], ["N", 0.3414, 0.9998, 0.5204], ["N", 0.1685, 0.1662, 0.52], ["N", 0.332, 0.4992, 0.5184], ["N", 0.5042, 0.8319, 0.5202], ["N", 0.502, 0.3373, 0.5172], ["N", 0.6684, 0.6689, 0.517], ["N", 0.839, 0.0054, 0.5192], ["N", 0.6664, 0.1627, 0.5205], ["N", 0.8277, 0.4929, 0.5203], ["N", 0.0029, 0.833, 0.5191], ["N", 0.0031, 0.3365, 0.5203], ["Ga", 0.1666, 0.6666, 0.4831], ["Ga", 0.3354, 0.9969, 0.4825], ["Ga", 0.1649, 0.1674, 0.4822], ["Ga", 0.3319, 0.5, 0.4822], ["Ga", 0.5005, 0.8335, 0.4834], ["Ga", 0.5023, 0.3356, 0.4809], ["Ga", 0.6648, 0.6679, 0.4806], ["Ga", 0.8337, 0.0013, 0.4827], ["Ga", 0.6662, 0.1643, 0.4835], ["Ga", 0.8329, 0.4956, 0.4821], ["Ga", 0.0036, 0.8365, 0.4818], ["Ga", 0.0001, 0.3334, 0.4833], ["N", 0.0, 0.5, 0.47], ["N", 0.1667, 0.8333, 0.47], ["N", 0.0, 0.0, 0.47], ["N", 0.1667, 0.3333, 0.47], ["N", 0.3333, 0.6667, 0.47], ["N", 0.3333, 0.1667, 0.47], ["N", 0.5, 0.5, 0.47], ["N", 0.6667, 0.8333, 0.47], ["N", 0.5, 0.0, 0.47], ["N", 0.6667, 0.3333, 0.47], ["N", 0.8333, 0.6667, 0.47], ["N", 0.8333, 0.1667, 0.47], ["Ga", 0.0, 0.5, 0.433], ["Ga", 0.1667, 0.8333, 0.433], ["Ga", 0.0, 0.0, 0.433], ["Ga", 0.1667, 0.3333, 0.433], ["Ga", 0.3333, 0.6667, 0.433], ["Ga", 0.3333, 0.1667, 0.433], ["Ga", 0.5, 0.5, 0.433], ["Ga", 0.6667, 0.8333, 0.433], ["Ga", 0.5, 0.0, 0.433], ["Ga", 0.6667, 0.3333, 0.433], ["Ga", 0.8333, 0.6667, 0.433], ["Ga", 0.8333, 0.1667, 0.433], ["N", 0.1667, 0.6667, 0.4209], ["N", 0.3333, 1.0, 0.4209], ["N", 0.1667, 0.1667, 0.4209], ["N", 0.3333, 0.5, 0.4209], ["N", 0.5, 0.8333, 0.4209], ["N", 0.5, 0.3333, 0.4209], ["N", 0.6667, 0.6667, 0.4209], ["N", 0.8333, 1.0, 0.4209], ["N", 0.6667, 0.1667, 0.4209], ["N", 0.8333, 0.5, 0.4209], ["N", 0.0, 0.8333, 0.4209], ["N", 1.0, 0.3333, 0.4209], ["Ga", 0.1667, 0.6667, 0.3838], ["Ga", 0.3333, 1.0, 0.3838], ["Ga", 0.1667, 0.1667, 0.3838], ["Ga", 0.3333, 0.5, 0.3838], ["Ga", 0.5, 0.8333, 0.3838], ["Ga", 0.5, 0.3333, 0.3838], ["Ga", 0.6667, 0.6667, 0.3838], ["Ga", 0.8333, 1.0, 0.3838], ["Ga", 0.6667, 0.1667, 0.3838], ["Ga", 0.8333, 0.5, 0.3838], ["Ga", 0.0, 0.8333, 0.3838], ["Ga", 1.0, 0.3333, 0.3838], ["N", 0.0, 0.5, 0.3717], ["N", 0.1667, 0.8333, 0.3717], ["N", 0.0, 0.0, 0.3717], ["N", 0.1667, 0.3333, 0.3717], ["N", 0.3333, 0.6667, 0.3717], ["N", 0.3333, 0.1667, 0.3717], ["N", 0.5, 0.5, 0.3717], ["N", 0.6667, 0.8333, 0.3717], ["N", 0.5, 0.0, 0.3717], ["N", 0.6667, 0.3333, 0.3717], ["N", 0.8333, 0.6667, 0.3717], ["N", 0.8333, 0.1667, 0.3717], ["Ga", 0.0, 0.5, 0.3346], ["Ga", 0.1667, 0.8333, 0.3346], ["Ga", 0.0, 0.0, 0.3346], ["Ga", 0.1667, 0.3333, 0.3346], ["Ga", 0.3333, 0.6667, 0.3346], ["Ga", 0.3333, 0.1667, 0.3346], ["Ga", 0.5, 0.5, 0.3346], ["Ga", 0.6667, 0.8333, 0.3346], ["Ga", 0.5, 0.0, 0.3346], ["Ga", 0.6667, 0.3333, 0.3346], ["Ga", 0.8333, 0.6667, 0.3346], ["Ga", 0.8333, 0.1667, 0.3346], ["N", 0.1667, 0.6667, 0.3225], ["N", 0.3333, 1.0, 0.3225], ["N", 0.1667, 0.1667, 0.3225], ["N", 0.3333, 0.5, 0.3225], ["N", 0.5, 0.8333, 0.3225], ["N", 0.5, 0.3333, 0.3225], ["N", 0.6667, 0.6667, 0.3225], ["N", 0.8333, 1.0, 0.3225], ["N", 0.6667, 0.1667, 0.3225], ["N", 0.8333, 0.5, 0.3225], ["N", 0.0, 0.8333, 0.3225], ["N", 1.0, 0.3333, 0.3225], ["H", 0.3333, 1.0, 0.3032], ["H", 0.1667, 0.1667, 0.3032], ["H", 0.3333, 0.5, 0.3032], ["H", 0.5, 0.8333, 0.3032], ["H", 0.6667, 0.6667, 0.3032], ["H", 0.6667, 0.1667, 0.3032], ["H", 0.8333, 0.5, 0.3032], ["H", 0.0, 0.8333, 0.3032], ["H", 1.0, 0.3333, 0.3032], ["Ga", 0.9991, 0.5036, 0.9996], ["Ga", 0.1624, 0.8294, 0.0002], ["Ga", 0.9976, 0.9986, 0.9993], ["Ga", 0.1676, 0.3314, 0.0], ["Ga", 0.3337, 0.6631, 0.999], ["Ga", 0.3278, 0.1569, 0.9983], ["Ga", 0.4956, 0.4998, 0.0005], ["Ga", 0.6677, 0.8375, 0.0102], ["Ga", 0.502, 0.0007, 0.9982], ["Ga", 0.6614, 0.3309, 0.9996], ["Ga", 0.8325, 0.6669, 0.9999], ["Ga", 0.8364, 0.1738, 0.9966], ["N", 0.1678, 0.6657, 0.012], ["N", 0.3331, 0.9959, 0.0117], ["N", 0.1656, 0.163, 0.0117], ["N", 0.3314, 0.4988, 0.013], ["N", 0.4975, 0.8333, 0.0126], ["N", 0.4937, 0.3295, 0.0115], ["N", 0.6659, 0.6669, 0.0128], ["N", 0.8347, 0.0075, 0.0121], ["N", 0.6683, 0.167, 0.0111], ["N", 0.8298, 0.4989, 0.0119], ["N", 0.9974, 0.8321, 0.0126], ["N", 0.0004, 0.3356, 0.0114], ["Ga", 0.1665, 0.6663, 0.0488], ["Ga", 0.3333, 0.9999, 0.0485], ["Ga", 0.1677, 0.1667, 0.0486], ["Ga", 0.3325, 0.4997, 0.0492], ["Ga", 0.4956, 0.8334, 0.0499], ["Ga", 0.4986, 0.3317, 0.0486], ["Ga", 0.6667, 0.6634, 0.0502], ["Ga", 0.8378, 0.0056, 0.0497], ["Ga", 0.6674, 0.1667, 0.0482], ["Ga", 0.8331, 0.4994, 0.0488], ["Ga", 0.0001, 0.8333, 0.049], ["Ga", 0.0001, 0.334, 0.0484], ["N", 0.0, 0.5, 0.0613], ["N", 0.1667, 0.8333, 0.0613], ["N", 0.0, 0.0, 0.0613], ["N", 0.1667, 0.3333, 0.0613], ["N", 0.3333, 0.6667, 0.0613], ["N", 0.3333, 0.1667, 0.0613], ["N", 0.5, 0.5, 0.0613], ["N", 0.6667, 0.8333, 0.0613], ["N", 0.5, 0.0, 0.0613], ["N", 0.6667, 0.3333, 0.0613], ["N", 0.8333, 0.6667, 0.0613], ["N", 0.8333, 0.1667, 0.0613], ["Ga", 0.0, 0.5, 0.0984], ["Ga", 0.1667, 0.8333, 0.0984], ["Ga", 0.0, 0.0, 0.0984], ["Ga", 0.1667, 0.3333, 0.0984], ["Ga", 0.3333, 0.6667, 0.0984], ["Ga", 0.3333, 0.1667, 0.0984], ["Ga", 0.5, 0.5, 0.0984], ["Ga", 0.6667, 0.8333, 0.0984], ["Ga", 0.5, 0.0, 0.0984], ["Ga", 0.6667, 0.3333, 0.0984], ["Ga", 0.8333, 0.6667, 0.0984], ["Ga", 0.8333, 0.1667, 0.0984], ["N", 0.1667, 0.6667, 0.1105], ["N", 0.3333, 1.0, 0.1105], ["N", 0.1667, 0.1667, 0.1105], ["N", 0.3333, 0.5, 0.1105], ["N", 0.5, 0.8333, 0.1105], ["N", 0.5, 0.3333, 0.1105], ["N", 0.6667, 0.6667, 0.1105], ["N", 0.8333, 1.0, 0.1105], ["N", 0.6667, 0.1667, 0.1105], ["N", 0.8333, 0.5, 0.1105], ["N", 0.0, 0.8333, 0.1105], ["N", 1.0, 0.3333, 0.1105], ["Ga", 0.1667, 0.6667, 0.1476], ["Ga", 0.3333, 1.0, 0.1476], ["Ga", 0.1667, 0.1667, 0.1476], ["Ga", 0.3333, 0.5, 0.1476], ["Ga", 0.5, 0.8333, 0.1476], ["Ga", 0.5, 0.3333, 0.1476], ["Ga", 0.6667, 0.6667, 0.1476], ["Ga", 0.8333, 1.0, 0.1476], ["Ga", 0.6667, 0.1667, 0.1476], ["Ga", 0.8333, 0.5, 0.1476], ["Ga", 0.0, 0.8333, 0.1476], ["Ga", 1.0, 0.3333, 0.1476], ["N", 0.0, 0.5, 0.1597], ["N", 0.1667, 0.8333, 0.1597], ["N", 0.0, 0.0, 0.1597], ["N", 0.1667, 0.3333, 0.1597], ["N", 0.3333, 0.6667, 0.1597], ["N", 0.3333, 0.1667, 0.1597], ["N", 0.5, 0.5, 0.1597], ["N", 0.6667, 0.8333, 0.1597], ["N", 0.5, 0.0, 0.1597], ["N", 0.6667, 0.3333, 0.1597], ["N", 0.8333, 0.6667, 0.1597], ["N", 0.8333, 0.1667, 0.1597], ["Ga", 0.0, 0.5, 0.1967], ["Ga", 0.1667, 0.8333, 0.1967], ["Ga", 0.0, 0.0, 0.1967], ["Ga", 0.1667, 0.3333, 0.1967], ["Ga", 0.3333, 0.6667, 0.1967], ["Ga", 0.3333, 0.1667, 0.1967], ["Ga", 0.5, 0.5, 0.1967], ["Ga", 0.6667, 0.8333, 0.1967], ["Ga", 0.5, 0.0, 0.1967], ["Ga", 0.6667, 0.3333, 0.1967], ["Ga", 0.8333, 0.6667, 0.1967], ["Ga", 0.8333, 0.1667, 0.1967], ["N", 0.1667, 0.6667, 0.2089], ["N", 0.3333, 1.0, 0.2089], ["N", 0.1667, 0.1667, 0.2089], ["N", 0.3333, 0.5, 0.2089], ["N", 0.5, 0.8333, 0.2089], ["N", 0.5, 0.3333, 0.2089], ["N", 0.6667, 0.6667, 0.2089], ["N", 0.8333, 1.0, 0.2089], ["N", 0.6667, 0.1667, 0.2089], ["N", 0.8333, 0.5, 0.2089], ["N", 0.0, 0.8333, 0.2089], ["N", 1.0, 0.3333, 0.2089], ["H", 0.3333, 1.0, 0.2282], ["H", 0.1667, 0.1667, 0.2282], ["H", 0.3333, 0.5, 0.2282], ["H", 0.5, 0.8333, 0.2282], ["H", 0.6667, 0.6667, 0.2282], ["H", 0.6667, 0.1667, 0.2282], ["H", 0.8333, 0.5, 0.2282], ["H", 0.0, 0.8333, 0.2282], ["H", 1.0, 0.3333, 0.2282], ["Mg", 0.5782, 0.5746, 0.6195], ["Ba", 0.8926, 0.7539, 0.731], ["Ba", 0.5123, 0.1168, 0.7334], ["O", 0.9714, 0.9782, 0.9657], ["O", 0.1694, 0.3308, 0.9655], ["Ba", 0.2873, 0.8001, 0.6026], ["Mg", 0.4987, 0.7306, 0.78], ["O", 0.3825, 0.3537, 0.9229], ["Ba", 0.9118, 0.6938, 0.5828], ["O", 0.1707, 0.4984, 0.9253], ["O", 0.6896, 0.6587, 0.6491], ["O", 0.0236, 0.8271, 0.8009], ["O", 0.8788, 0.9222, 0.7629], ["O", 0.9652, 0.5565, 0.7507], ["Mg", 0.5283, 0.455, 0.7676], ["Mg", 0.3244, 0.4837, 0.946], ["O", 0.4819, 0.677, 0.6089], ["O", 0.3364, 0.6543, 0.566], ["O", 0.5162, 0.9639, 0.5709], ["O", 0.2045, 0.2251, 0.7277], ["O", 0.3318, 0.1393, 0.9628], ["Mg", 0.8187, 0.7735, 0.6762], ["O", 0.9613, 0.8649, 0.9146], ["O", 0.5239, 0.8878, 0.7584], ["O", 0.8463, 0.185, 0.5679], ["O", 0.1322, 0.4442, 0.7264], ["O", 0.4592, 0.0408, 0.6373], ["O", 0.4956, 0.5095, 0.966], ["O", 0.2748, 0.8236, 0.9208], ["Mg", 0.5033, 0.0596, 0.6754], ["O", 0.3729, 0.7051, 0.8091], ["Ba", 0.2286, 0.1252, 0.5863], ["Ba", 0.6717, 0.1786, 0.9329], ["Mg", 0.0316, 0.3725, 0.951], ["Mg", 0.5558, 0.4063, 0.5839], ["O", 0.6629, 0.7789, 0.8043], ["Ba", 0.655, 0.7747, 0.9516], ["Ba", 0.5499, 0.8068, 0.6527], ["O", 0.4183, 0.334, 0.7964], ["Ba", 0.4208, 0.6884, 0.7179], ["O", 0.8818, 0.6384, 0.6826], ["Ba", 0.3796, 0.9074, 0.832], ["O", 0.5774, 0.274, 0.5644], ["O", 0.0065, 0.991, 0.5667], ["Mg", 0.8785, 0.2399, 0.6502], ["Ba", 0.1351, 0.1415, 0.9318], ["O", 0.0232, 0.256, 0.6751], ["Ba", 0.5704, 0.4682, 0.6959], ["O", 0.3463, 0.6603, 0.9648], ["O", 0.68, 0.753, 0.702], ["O", 0.4063, 0.3879, 0.6083], ["Ba", 0.3641, 0.7003, 0.8915], ["Mg", 0.532, 0.7317, 0.8324], ["O", 0.4857, 0.5545, 0.849], ["Ba", 0.859, 0.0126, 0.5989], ["Ba", 0.7816, 0.851, 0.8775], ["Ba", 0.6388, 0.4903, 0.8255], ["O", 0.1985, 0.6286, 0.643], ["Ba", 0.8967, 0.4239, 0.6988], ["Mg", 0.1926, 0.6667, 0.9468], ["Ba", 0.1471, 0.805, 0.6666], ["Mg", 0.8247, 0.774, 0.7894], ["O", 0.1496, 0.8186, 0.9654], ["O", 0.996, 0.5166, 0.9642], ["O", 0.8381, 0.3977, 0.6498], ["O", 0.4733, 0.8879, 0.6907], ["Ba", 0.0117, 0.6824, 0.8946], ["Ba", 0.7751, 0.025, 0.7058], ["Ba", 0.1366, 0.0825, 0.7725], ["O", 0.1749, 0.8607, 0.5678], ["O", 0.9888, 0.5078, 0.5681], ["Ba", 0.6721, 0.205, 0.6016], ["O", 0.5067, 0.996, 0.9637], ["Mg", 0.2324, 0.3846, 0.7498], ["O", 0.3494, 0.0926, 0.6892], ["Mg", 0.8156, 0.501, 0.9506], ["O", 0.8467, 0.6881, 0.8559], ["Mg", 0.9999, 0.0769, 0.6595], ["O", 0.1218, 0.0972, 0.6306], ["O", 0.785, 0.2635, 0.7568], ["O", 0.6983, 0.4944, 0.609], ["O", 0.5912, 0.714, 0.9088], ["O", 0.088, 0.3132, 0.7768], ["O", 0.6023, 0.3927, 0.7393], ["Mg", 0.0106, 0.7608, 0.8348], ["Mg", 0.1852, 0.0575, 0.7101], ["Mg", 0.5262, 0.7879, 0.5772], ["O", 0.9931, 0.6845, 0.6251], ["Mg", 0.3589, 0.503, 0.5821], ["O", 0.9823, 0.3275, 0.6166], ["Ba", 0.17, 0.7522, 0.7695], ["O", 0.1659, 0.9285, 0.7389], ["O", 0.7728, 0.4482, 0.9154], ["Ba", 0.2741, 0.4354, 0.8122], ["Mg", 0.0078, 0.5131, 0.6293], ["O", 0.8232, 0.6671, 0.9649], ["O", 0.7293, 0.5682, 0.7811], ["Mg", 0.986, 0.828, 0.9504], ["O", 0.6751, 0.1873, 0.6946], ["Ba", 0.2344, 0.4272, 0.6408], ["Ba", 0.5744, 0.4868, 0.8936], ["Mg", 0.4743, 0.3341, 0.9532], ["Mg", 0.013, 0.3532, 0.5801], ["O", 0.6493, 0.3387, 0.9648], ["Ba", 0.3678, 0.2055, 0.6472], ["O", 0.5491, 0.8715, 0.857], ["O", 0.1627, 0.7665, 0.8532], ["Mg", 0.9913, 0.3874, 0.7548], ["O", 0.998, 0.9538, 0.6871], ["O", 0.4141, 0.5462, 0.7617], ["O", 0.7041, 0.8289, 0.5654], ["O", 0.5147, 0.5169, 0.5627], ["O", 0.8556, 0.1997, 0.9616], ["O", 0.3495, 0.4545, 0.6835], ["Ba", 0.762, 0.0469, 0.7802], ["Mg", 0.8074, 0.5634, 0.6431], ["Mg", 0.171, 0.3355, 0.701], ["Mg", 0.3262, 0.9554, 0.9498], ["Mg", 0.7683, 0.4377, 0.7599], ["O", 0.8036, 0.0315, 0.6497], ["O", 0.1789, 0.3412, 0.5679]]}, "definitions": "The barrier for holes is the channel's valence edge less the insulator's, and that for electrons is the insulator's conduction edge less the channel's. By our own rule, the glass's valence edge passes over one filled level for every 20 anions, which in oxides usually puts it 0.2 to 0.7 eV under the highest, and with nitrogen can put it further. Its conduction edge passes over up to as many empty levels that are spread over fewer than ten atoms.", "run_times": ["r²SCAN and HSE06 on the channel's crystal (4 atoms): 11 s on 16 vCPUs (Intel Xeon).", "melt, quench and vibrations of the glass with PET-MAD, 6 runs (108 atoms): 1,715 to 1,792 s each on 4 vCPUs (AMD EPYC).", "r²SCAN relaxation of the glass in the DFT code, 6 runs (108 atoms): 270 to 748 s each on 16 vCPUs (AMD EPYC, Intel Xeon).", "levels of the glass in the DFT code, once with HSE06 and twice with dielectric-dependent PBE0, 6 runs (108 atoms): 452 to 704 s each on 16 vCPUs (AMD EPYC, Intel Xeon).", "melt and quench of the insulator on the channel with PET-MAD, 10 runs (289 atoms): 1,244 to 2,192 s each on 16 vCPUs (AMD EPYC).", "r²SCAN relaxation of the stack in the DFT code, 10 runs (379 atoms): 431 to 1,512 s each on 16 vCPUs (AMD EPYC, Intel Xeon)."]}